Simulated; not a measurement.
{"formula": "Ba2Ca6Pt", "space_group": "Fm-3m", "property": "electric field gradients and quadrupole couplings", "method": {"name": "r²SCAN", "program": "dft", "known_error": "In our tests on 74 crystals, none a known magnet or with a U, 83 quadrupole couplings lay typically 10% from the measured ones, but small ones can be far off, and in four salts with nearly degenerate d orbitals Fe's Mössbauer splittings were mostly 1.6 to 3 times too large."}, "notes": ["The gradients are for atoms at rest. Vzz is the tensor's principal value of largest size. A coupling is the size of eQVzz/h, for the isotope's tabulated quadrupole moment Q (Stone, IAEA, INDC(NDS)-0833, 2021).", "Spin–orbit coupling is left out, which can move the gradients at and beside Pt. In our tests it moved some heavy elements' by next to nothing, and Bi's in Bi₂Se₃ by over half."], "caution": "Some of these results are doubtful; see the notes after them.", "values": {"sites": {"Ba": {"Vzz_1e21_V_per_m2": 0.0}, "Ca": {"Vzz_1e21_V_per_m2": -2.41, "asymmetry": 0.0, "Vzz_axis": "along ⟨100⟩ (towards a neighbouring Pt)", "isotope": "43Ca", "quadrupole_coupling_size_MHz": 2.38, "highest_NQR_line_MHz": 0.51}, "Pt": {"Vzz_1e21_V_per_m2": 0.0}}}, "structure": {"cell": {"a": 11.628}, "sites": [["Ba", "8c", 0.25, 0.25, 0.25], ["Ca", "24e", 0.2438, 0, 0], ["Pt", "4a", 0, 0, 0]], "relaxed_in": "r²SCAN", "starting_structure": "a calculated one from the Alexandria database"}, "ground_state": {"method": "r²SCAN", "program": "dft", "energy_above_hull_meV_per_atom": 15, "magnetic_order": "ferromagnetic"}, "notes_on_the_results": {"notes": ["The run for the nuclei lost most of the crystal's weak moments, so its values aren't those of the magnetic state.", "Among the atoms of Ca, Vzz lies along 3 different directions.", "The remaining notes are on the crystal's structure and ground state.", "DFT often gives a metal weak moments that the real one lacks, so this one's may not be real."]}, "run_times": {"this_property": ["r²SCAN single point with electric field gradients, 2 runs (9 atoms, spin-polarised): 31 s (8×8×8 k-mesh) and 49 s (1,024 k-points) on 16 vCPUs (AMD EPYC)."]}}